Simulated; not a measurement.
{"formula": "BaSnGeO5", "space_group": "C2/c", "property": "Seebeck coefficient against doping and temperature", "of": {"carriers": "holes"}, "method": {"name": "Boltzmann equation at a constant relaxation time, on HSE06's bands with spin–orbit coupling, as our own script fitted them to its levels and r²SCAN's", "program": "The DFT code and BoltzTraP2 26.3.1", "known_error": "In our only tests with gaps over 1 eV in r²SCAN, on three oxides and TiCoSb, whose gaps reach 2.2 eV, it fell short of all 14 measured coefficients, typically by a third."}, "notes": ["BoltzTraP2 interpolated the bands from 208 k-points that symmetry leaves distinct, and misses further points near the edges by about 1 meV.", "Each mass is that of one parabolic band with as many holes and the same conductivity or Seebeck coefficient.", "The values without an axis are for grains of all orientations side by side. In so low a symmetry the axes are the conductivity's principal ones, which are found anew at each doping and temperature.", "While one sign of carrier conducts, the coefficient depends on how the relaxation time changes with energy, and not on its length. The second set of values has scattering in proportion to the density of states, which in doped crystals missed measurements by more, nearly always falling short, and sometimes had the wrong sign.", "Doping only moves the Fermi level in the static crystal's bands, which is crude at 10²¹ per cm³. Phonon drag and polarons are left out, and whether the crystal can be so doped or so heated isn't calculated.", "The remaining notes are on the crystal's structure and ground state.", "The gap in r²SCAN is typically 20 to 30% too narrow, by our tests."], "caution": "Some of these results are doubtful; see the notes after them.", "values": {"net_doping_per_cm3": [1e+18, 1e+19, 1e+20, 1e+21], "seebeck_coefficient_microvolt_per_K": {"300 K": [703, 505, 307, 113], "600 K": [756, 558, 359, 160], "900 K": [790, 591, 393, 194]}, "seebeck_coefficient_with_scattering_by_density_of_states_microvolt_per_K": {"300 K": [684, 485, 289, 100], "600 K": [737, 539, 340, 140], "900 K": [765, 567, 368, 167]}, "seebeck_coefficient_by_axis_microvolt_per_K": {"best conducting": {"300 K": [699, 500, 302, 108], "600 K": [749, 551, 352, 152], "900 K": [779, 581, 382, 183]}, "second": {"300 K": [717, 519, 321, 128], "600 K": [772, 573, 375, 175], "900 K": [805, 606, 408, 210]}, "third": {"300 K": [702, 504, 307, 118], "600 K": [773, 575, 377, 185], "900 K": [838, 640, 442, 252]}}, "conductivity_over_relaxation_time_1e18_per_ohm_m_s": {"300 K": [0.0096, 0.096, 0.95, 8.8], "600 K": [0.0079, 0.079, 0.78, 7.1], "900 K": [0.006, 0.06, 0.59, 5.4]}, "conductivity_over_relaxation_time_by_axis_1e18_per_ohm_m_s": {"best conducting": {"300 K": [0.021, 0.21, 2.1, 19], "600 K": [0.016, 0.16, 1.6, 14], "900 K": [0.012, 0.12, 1.2, 11]}, "second": {"300 K": [0.0066, 0.066, 0.66, 6.6], "600 K": [0.0061, 0.061, 0.61, 5.9], "900 K": [0.005, 0.05, 0.5, 4.7]}, "third": {"300 K": [0.0013, 0.013, 0.13, 1.2], "600 K": [0.0011, 0.011, 0.11, 1.0], "900 K": [0.00097, 0.0097, 0.097, 0.93]}}, "fermi_level_below_the_valence_band_top_eV": {"300 K": [-0.16, -0.1, -0.03, 0.05], "600 K": [-0.36, -0.24, -0.12, 0.02], "900 K": [-0.58, -0.4, -0.22, -0.03]}, "conductivity_mass_in_electron_masses": {"300 K": [2.9, 2.9, 3.0, 3.2], "600 K": [3.6, 3.6, 3.6, 4.0], "900 K": [4.7, 4.7, 4.7, 5.2]}, "seebeck_mass_in_electron_masses": {"300 K": [5.1, 5.1, 5.0, 4.2], "600 K": [3.8, 3.8, 3.8, 3.4], "900 K": [3.3, 3.3, 3.3, 3.1]}, "highest_power_factor_over_relaxation_time_1e10_W_per_m_K2_s": {"300 K": 13, "600 K": 19, "900 K": 20}, "doping_at_that_power_factor_per_cm3": {"300 K": 5e+20, "600 K": 7e+20, "900 K": 1e+21}, "seebeck_coefficient_at_that_power_factor_microvolt_per_K": {"300 K": 173, "600 K": 187, "900 K": 194}, "gap_of_these_bands_eV": 4.06}, "structure": {"cell": {"a": 7.101, "b": 9.57, "c": 7.412, "beta": 113.46}, "sites": [["Ba", "4e", 0, 0.3382, 0.25], ["Sn", "4a", 0, 0, 0], ["Ge", "4e", 0, 0.6918, 0.25], ["O", "4e", 0, 0.0688, 0.25], ["O", "8f", 0.096, 0.2026, 0.6099], ["O", "8f", 0.1896, 0.4205, 0.9142]], "relaxed_in": "r²SCAN", "starting_structure": "a calculated one from the Alexandria database"}, "ground_state": {"method": "r²SCAN", "program": "dft", "energy_above_hull_meV_per_atom": 19, "magnetic_order": "none"}, "notes_on_the_results": {"notes": ["The bands are r²SCAN's, corrected by a fit to HSE06's own levels at 40 k-points. Near the edges the fit misses a point that is left out of it by about 4 meV, on average.", "The bands have a gap of 4.06 eV, against a gap of 3.02 eV in r²SCAN with spin–orbit coupling.", "Within 0.3 eV of their top, the valence bands have maxima at the zone-boundary point k = (0.5, 0.5, 0) (one valley) and at the zone-boundary point k = (0.5, 0.5, −0.5) (2 valleys, 0.23 eV lower). Here k is in the reciprocal axes of the conventional cell. Valleys with a barrier of under 15 meV between them count as one.", "The highest power factor is sought among the dopings of 10¹⁷ to 10²¹ per cm³ that give the coefficient the carriers' own sign, and leave the Fermi level within 0.5 eV of the gap. At 900 K it is still rising at one of those limits."]}, "run_times": {"this_property": ["r²SCAN+SOC single point with band energies, 5 runs (16 atoms, 45 k-points): from 14 s (bands at 10 k-points) to 47 s (bands at 76 k-points) on 16 vCPUs (Intel Xeon), summing to 2.7 min.", "Gaussian-process model of a hybrid's correction to the bands, 3 runs: 1 to 2 s each on 4 vCPUs, summing to 5 s.", "HSE06+SOC single point with band energies, 3 runs (16 atoms, 3×3×3 k-mesh, light settings): from 1.9 min (bands at 9 k-points) to 3.0 min (bands at 12 k-points) on 16 vCPUs (Intel Xeon), summing to 6.8 min.", "BoltzTraP2, band interpolation and Boltzmann transport (16 atoms, 13 bands, 208 irreducible k-points): 7 s on 4 vCPUs (AMD EPYC).", "BoltzTraP2, band interpolation and search for valleys (16 atoms, 13 bands, 208 irreducible k-points): 4 s on 4 vCPUs (AMD EPYC).", "Together these used 2.5 vCPU-hours."]}}